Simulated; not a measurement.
{"formula": "Tl3Ca2UTe6", "space_group": "C2/m", "property": "altermagnetism and spin splitting", "method": {"name": "r²SCAN+rVV10", "program": "dft", "known_error": "Its classing of a given order agreed with a second analysis for all 137 antiferromagnets in our tests, so it is as sure as the calculated order and structure."}, "notes": ["In the calculated order, spins are opposed in half of the U–U pairs at 7.73 Å and in all at 7.75 Å. The real crystal's pattern can be another.", "The values leave out spin–orbit coupling.", "The remaining notes are on the crystal's structure and ground state.", "A partly filled 5f shell has several states in r²SCAN, and a calculation can end in one that is up to 0.1 eV per atom above the lowest, with another gap and another ranking of the magnetic orders.", "The moments on uranium are the spins alone, without the orbital moment, which opposes the spin and is usually as large or larger. The real moments on uranium, and their order, may be quite different, or they may vanish.", "With moments on an open 5f shell, the gap in r²SCAN+rVV10 was typically one to two thirds of HSE06's in our tests, both without spin–orbit coupling, which may narrow them.", "r²SCAN+rVV10 can choose the wrong magnetic order, or give one to a crystal that really has none."], "caution": "The crystal's structure or ground state is in some doubt; see the notes after the results.", "values": {"is_altermagnet": false, "largest_spin_moment_within_a_sphere_μB": 1.78}, "structure": {"cell": {"a": 7.75, "b": 13.37, "c": 8.407, "beta": 107.67}, "sites": [["Tl", "2a", 0, 0, 0], ["Tl", "4g", 0, 0.3296, 0], ["Ca", "4h", 0, 0.1656, 0.5], ["U", "2d", 0, 0.5, 0.5], ["Te", "4i", 0.2588, 0, 0.7235], ["Te", "8j", 0.2303, 0.3418, 0.7163]], "relaxed_in": "r²SCAN+rVV10", "starting_structure": "a calculated one from the Alexandria database"}, "ground_state": {"method": "r²SCAN+rVV10", "program": "dft", "energy_above_hull_meV_per_atom": 8, "magnetic_order": "antiferromagnetic"}, "notes_on_the_results": {"notes": ["It isn't an altermagnet, since a translation takes one spin's atoms to the other's, which makes the two spins' bands the same at every k-point. None of the orders that were searched is one.", "The remaining notes are on the crystal's structure and ground state.", "The ground state's band edges weren't searched for again with spin–orbit coupling, so its gap with that may be too wide."]}}